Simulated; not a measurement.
{"material": "amorphous In₄₁Si₂₄Ga₂₂Sn₁₃ oxide", "nominal_atomic_percent": {"Ga": 8.19, "In": 15.27, "O": 62.76, "Si": 8.94, "Sn": 4.84}, "how_its_cells_were_made": "The learned potential PET-MAD-S 1.6 cooled 6 melts of about 102 atoms (starting temperature 3500 to 4300 K) at 77 to 95 K/ps, with its pressure corrected to DFT's, to 45% of their starting temperature, and then to 300 K in a few ps. VASP, in r²SCAN+rVV10 without spin, then relaxed each glass's atoms and volume at 0 K. Springs kept the hot anions from pairing. So fast a quench leaves more disorder than a real glass has, and the composition may really crystallise or unmix.", "cell": "Number 5 of 6. One cell's values scatter about the glass's.", "atoms_in_the_cell": {"Ga": 8, "In": 16, "O": 64, "Si": 9, "Sn": 5}, "structure": {"method": "A learned potential's quench, last relaxed in r²SCAN+rVV10 by our DFT code.", "cubic_cell_side_angstrom": 10.912, "positions_angstrom": {"Ga": [[0.28, 0.57, 8.36], [10.52, 3.97, 9.45], [4.15, 1.62, 1.34], [2.7, 4.48, 8.69], [8.37, 2.91, 5.35], [7.02, 0.25, 5.92], [3.17, 8.35, 6.42], [9.09, 7.81, 5.73]], "In": [[7.09, 6.19, 3.28], [1.82, 6.73, 1.75], [5.27, 10.21, 9.03], [2.37, 2.62, 3.73], [0.57, 2.97, 6.72], [4.93, 5.54, 10.23], [10.74, 5.16, 4.39], [6.04, 7.56, 6.38], [0.72, 6.79, 7.53], [6.83, 8.33, 0.84], [5.85, 2.68, 3.68], [7.93, 2.0, 8.41], [8.08, 6.33, 9.18], [9.56, 2.09, 2.89], [8.61, 9.52, 8.39], [8.67, 0.04, 0.24]], "O": [[6.92, 10.74, 7.77], [2.05, 1.47, 0.58], [1.35, 8.33, 10.47], [7.51, 9.82, 4.8], [3.73, 5.83, 1.06], [3.79, 9.1, 9.9], [1.41, 0.0, 3.61], [7.48, 4.94, 7.83], [1.2, 2.17, 8.67], [1.94, 8.48, 7.94], [8.12, 9.89, 2.1], [10.11, 3.19, 5.01], [5.65, 4.77, 2.8], [10.23, 7.24, 9.03], [7.59, 1.83, 10.45], [3.57, 3.35, 2.02], [1.66, 10.64, 9.3], [7.78, 2.04, 3.83], [8.43, 3.42, 1.44], [8.3, 1.49, 6.45], [7.02, 9.83, 10.31], [4.42, 7.44, 4.87], [2.85, 1.15, 5.35], [1.55, 4.09, 5.12], [10.72, 7.0, 0.83], [5.62, 1.18, 5.29], [10.3, 6.41, 5.98], [3.99, 0.8, 8.04], [3.07, 3.63, 7.07], [2.35, 6.63, 6.22], [6.4, 4.2, 10.73], [9.73, 8.65, 4.07], [9.48, 0.4, 9.02], [6.99, 4.1, 5.37], [3.47, 6.08, 8.94], [5.65, 7.88, 2.57], [4.25, 3.39, 4.83], [0.33, 0.82, 6.54], [9.68, 0.22, 3.95], [5.88, 2.98, 7.5], [2.21, 9.55, 5.4], [0.31, 3.5, 0.14], [0.48, 5.31, 2.44], [2.9, 8.15, 2.62], [4.76, 8.87, 7.21], [5.19, 5.52, 6.57], [7.99, 6.72, 1.47], [9.57, 9.12, 10.48], [0.65, 2.6, 2.56], [3.49, 3.41, 9.91], [3.14, 5.46, 3.5], [4.28, 9.83, 3.97], [10.05, 9.22, 6.63], [6.37, 7.08, 10.07], [3.66, 1.05, 3.02], [4.46, 0.78, 10.67], [0.88, 4.81, 8.31], [6.02, 2.18, 1.62], [10.25, 1.15, 1.03], [7.52, 7.06, 5.07], [8.93, 5.13, 3.35], [9.28, 5.07, 10.31], [7.9, 7.79, 7.54], [9.7, 3.12, 8.08]], "Si": [[0.65, 2.15, 0.97], [6.37, 4.41, 6.85], [2.3, 9.12, 9.4], [2.96, 10.79, 4.21], [7.07, 2.99, 0.6], [8.67, 9.86, 3.64], [4.29, 8.28, 3.44], [4.08, 4.87, 2.32], [10.67, 7.95, 10.44]], "Sn": [[0.25, 10.24, 5.15], [3.4, 5.13, 5.5], [2.91, 1.51, 9.62], [9.52, 5.35, 1.4], [4.28, 2.04, 6.51]]}}, "density": {"method": "The volume that VASP's r²SCAN+rVV10 gave after the learned potential's quench.", "known_error": "It was 4% from the measured density (root mean square) in 45 oxide glasses and dense films.", "g_per_cm3": 5.45}, "thermal_conductivity": {"method": "Calculated by the harmonic theory of Allen and Feldman, in r²SCAN+rVV10 without spin, by our plane-wave PAW DFT code. That relaxed the cell's atoms again at its volume, to 0.003 eV/Å, and found its force constants by perturbation theory, at 500 eV and Γ. They were interpolated to 4×4×4 wavevectors, with the long-ranged forces of the Born charges. A mode's diffusivity sums its couplings to the others by the heat flux, and we gave that sum's delta function a Gaussian's standard deviation of 1.1 meV, which is four spacings of the lower half of the modes. The modes have Bose–Einstein statistics, and the structure is frozen at every temperature. Anharmonicity, the long free paths of sound waves, any electrons' heat and a film's interfaces are left out.", "known_error": "It usually reads low, and it failed its check on films. For about 55 bulk oxide glasses at room temperature, it gave a median 0.8 of the measured value, and 0.65 to 1.1 for eight in ten. About a quarter of those were measured as diffusivities, which we multiplied by our own heat capacities. For 19 oxide and nitride films the median was 0.8 too, but that range was 0.5 to 1.6, and it predicted the changes between one laboratory's films no better than assuming none. In–Zn and In–Ga–Zn oxides read 0.45 to 0.75, and no oxide of Hf or Zr could be checked. Other temperatures are nearly unchecked, and the cold values can be much lower still, as Si₃N₄'s was at 100 K.", "at_300_k_w_per_m_k": 0.676, "along_x_y_and_z_at_300_k_w_per_m_k": [0.719, 0.619, 0.69], "by_temperature_w_per_m_k": {"100 K": 0.393, "150 K": 0.51, "200 K": 0.587, "250 K": 0.639, "300 K": 0.676, "400 K": 0.722, "500 K": 0.748, "600 K": 0.764}}, "dielectric_response": {"method": "Perturbation theory in r²SCAN+rVV10 by our DFT code, on a shifted 2×2×2 mesh, with the ions' part from the harmonic modes at Γ. One soft mode can dominate that part in a cell.", "known_error": "These weren't themselves checked against measurements. In 356 oxide cells both constants were a median 2% above those of a method in VASP, whose static constant erred by about 25% against measured oxides. That one was 1.6 to 1.8 times too high for five of nine films with much La or Zr, and only 0.4 to 0.6 of the four highest measured constants, those of Nb₂O₅, SrTa₂O₆, LaLuO₃ and a bismuth borate.", "electronic_dielectric_constant": 3.63, "static_dielectric_constant": 14.7, "mean_born_charges_e": {"Ga": 2.86, "In": 3.29, "O": -1.96, "Si": 3.31, "Sn": 4.0}}, "run_times": ["r²SCAN+rVV10 relaxation, perturbation theory with a field and Allen–Feldman sums in our DFT code (102 atoms): 625 s on 16 vCPUs (AMD EPYC)."]}